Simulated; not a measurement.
{"formula": "C15H12BrNO", "space_group": "P2_1", "property": "electric field gradients and quadrupole couplings", "method": {"name": "r²SCAN+rVV10", "program": "dft", "known_error": "In our tests on 74 crystals, 83 quadrupole couplings of various elements lay typically 10% from the measured ones, and within 25% four times in five, though small ones can be far off."}, "notes": ["The gradients are for atoms at rest. Vzz is the tensor's principal value of largest size. A coupling is the size of eQVzz/h, for the isotope's tabulated quadrupole moment Q (Stone, IAEA, INDC(NDS)-0833, 2021). A site's number counts its element's sites in the structure's order.", "Our tests had no ²H, and no ¹⁴N in a molecule. Where water or a CH₃, NH₃ or NH₄ group turns, a measured coupling is an average, and can be far smaller.", "The remaining notes are on the crystal's structure and ground state.", "In a crystal of molecules, the gap in r²SCAN+rVV10 was typically 35 to 45% narrower than by G₀W₀ in our tests."], "caution": "Some of these results are doubtful; see the notes after them.", "values": {"sites": {"C1": {"Vzz_1e21_V_per_m2": 2.45, "asymmetry": 0.43}, "C2": {"Vzz_1e21_V_per_m2": 3.45, "asymmetry": 0.12}, "C3": {"Vzz_1e21_V_per_m2": 2.79, "asymmetry": 0.13}, "C4": {"Vzz_1e21_V_per_m2": 4.29, "asymmetry": 0.29}, "C5": {"Vzz_1e21_V_per_m2": 1.66, "asymmetry": 0.32}, "C6": {"Vzz_1e21_V_per_m2": 2.91, "asymmetry": 0.14}, "C7": {"Vzz_1e21_V_per_m2": 3.49, "asymmetry": 0.42}, "C8": {"Vzz_1e21_V_per_m2": 2.09, "asymmetry": 0.4}, "C9": {"Vzz_1e21_V_per_m2": 2.76, "asymmetry": 0.17}, "C10": {"Vzz_1e21_V_per_m2": 3.4, "asymmetry": 0.17}, "C11": {"Vzz_1e21_V_per_m2": 2.63, "asymmetry": 0.23}, "C12": {"Vzz_1e21_V_per_m2": 2.62, "asymmetry": 0.11}, "C13": {"Vzz_1e21_V_per_m2": 3.22, "asymmetry": 0.94}, "C14": {"Vzz_1e21_V_per_m2": 1.99, "asymmetry": 0.4}, "C15": {"Vzz_1e21_V_per_m2": -3.6, "asymmetry": 0.69}, "H1": {"Vzz_1e21_V_per_m2": 2.86, "asymmetry": 0.06, "isotope": "2H", "quadrupole_coupling_size_MHz": 0.198, "highest_NQR_line_MHz": 0.151}, "H2": {"Vzz_1e21_V_per_m2": 2.88, "asymmetry": 0.03, "isotope": "2H", "quadrupole_coupling_size_MHz": 0.199, "highest_NQR_line_MHz": 0.151}, "H3": {"Vzz_1e21_V_per_m2": 2.88, "asymmetry": 0.07, "isotope": "2H", "quadrupole_coupling_size_MHz": 0.199, "highest_NQR_line_MHz": 0.153}, "H4": {"Vzz_1e21_V_per_m2": 2.94, "asymmetry": 0.09, "isotope": "2H", "quadrupole_coupling_size_MHz": 0.203, "highest_NQR_line_MHz": 0.157}, "H5": {"Vzz_1e21_V_per_m2": 2.89, "asymmetry": 0.09, "isotope": "2H", "quadrupole_coupling_size_MHz": 0.2, "highest_NQR_line_MHz": 0.155}, "H6": {"Vzz_1e21_V_per_m2": 2.93, "asymmetry": 0.07, "isotope": "2H", "quadrupole_coupling_size_MHz": 0.202, "highest_NQR_line_MHz": 0.155}, "H7": {"Vzz_1e21_V_per_m2": 2.87, "asymmetry": 0.07, "isotope": "2H", "quadrupole_coupling_size_MHz": 0.198, "highest_NQR_line_MHz": 0.152}, "H8": {"Vzz_1e21_V_per_m2": 2.81, "asymmetry": 0.04, "isotope": "2H", "quadrupole_coupling_size_MHz": 0.194, "highest_NQR_line_MHz": 0.148}, "H9": {"Vzz_1e21_V_per_m2": 3.32, "asymmetry": 0.18, "isotope": "2H", "quadrupole_coupling_size_MHz": 0.229, "highest_NQR_line_MHz": 0.182}, "H10": {"Vzz_1e21_V_per_m2": 2.86, "asymmetry": 0.08, "isotope": "2H", "quadrupole_coupling_size_MHz": 0.198, "highest_NQR_line_MHz": 0.152}, "H11": {"Vzz_1e21_V_per_m2": 2.81, "asymmetry": 0.08, "isotope": "2H", "quadrupole_coupling_size_MHz": 0.194, "highest_NQR_line_MHz": 0.15}, "H12": {"Vzz_1e21_V_per_m2": 3.43, "asymmetry": 0.18, "isotope": "2H", "quadrupole_coupling_size_MHz": 0.237, "highest_NQR_line_MHz": 0.188}, "O": {"Vzz_1e21_V_per_m2": -15.9, "asymmetry": 0.09, "isotope": "17O", "quadrupole_coupling_size_MHz": 9.85, "highest_NQR_line_MHz": 2.95}, "N": {"Vzz_1e21_V_per_m2": -7.39, "asymmetry": 0.31, "isotope": "14N", "quadrupole_coupling_size_MHz": 3.65, "highest_NQR_line_MHz": 3.02}, "Br": {"Vzz_1e21_V_per_m2": 72.9, "asymmetry": 0.12, "Vzz_axis": "towards a neighbouring C", "isotope": "79Br", "quadrupole_coupling_size_MHz": 544, "highest_NQR_line_MHz": 273}}}, "structure": {"cell": {"a": 7.914, "b": 4.598, "c": 16.67, "beta": 96.99}, "sites": [["C", "2a", 0.0701, 0, 0.2658], ["C", "2a", 0.0663, 0.0706, 0.5892], ["C", "2a", 0.0699, 0.5406, 0.136], ["C", "2a", 0.0811, 0.2228, 0.3296], ["C", "2a", 0.076, 0.8451, 0.6468], ["C", "2a", 0.0842, 0.3328, 0.077], ["C", "2a", 0.2096, 0.8629, 0.2465], ["C", "2a", 0.2093, 0.1828, 0.5616], ["C", "2a", 0.2153, 0.6454, 0.1839], ["C", "2a", 0.2387, 0.739, 0.6758], ["C", "2a", 0.2425, 0.2222, 0.064], ["C", "2a", 0.3747, 0.5333, 0.1711], ["C", "2a", 0.3719, 0.0757, 0.5915], ["C", "2a", 0.3834, 0.8498, 0.6489], ["C", "2a", 0.3853, 0.3247, 0.1121], ["H", "2a", 0.0287, 0.7515, 0.9595], ["H", "2a", 0.0576, 0.6588, 0.4332], ["H", "2a", 0.0553, 0.1199, 0.8547], ["H", "2a", 0.0536, 0.4501, 0.7664], ["H", "2a", 0.1992, 0.3549, 0.517], ["H", "2a", 0.2536, 0.5623, 0.7189], ["H", "2a", 0.2548, 0.0586, 0.0184], ["H", "2a", 0.331, 0.9189, 0.2808], ["H", "2a", 0.3709, 0.6119, 0.4095], ["H", "2a", 0.4885, 0.6095, 0.2077], ["H", "2a", 0.5083, 0.7651, 0.6706], ["H", "2a", 0.4928, 0.8721, 0.4671], ["O", "2a", 0.2226, 0.3035, 0.3627], ["N", "2a", 0.4858, 0.6817, 0.4363], ["Br", "2a", 0.3973, 0.6711, 0.9034]], "relaxed_in": "r²SCAN+rVV10", "starting_structure": "a measured one from the Crystallography Open Database"}, "ground_state": {"method": "r²SCAN+rVV10", "program": "dft", "energy_above_hull_meV_per_atom": 232, "magnetic_order": "none"}, "notes_on_the_results": {"notes": ["Among the atoms of Br, Vzz lies along 2 different directions.", "By Löwdin's projections, Br's p orbital along the axis of Vzz holds 1.22 electrons, and the two across it 1.94 each on average. These counts move charge from anions to cations, so they compare only between sites with like neighbours, and to about 0.03 electron. In our tests such counts followed large changes of a gradient, but not always those of about 10%.", "Where the asymmetry is near 1, Vzz's sign and axis say little."]}, "run_times": {"this_property": ["r²SCAN+rVV10 single point with electric field gradients (60 atoms, 70 k-points): 41 s on 16 vCPUs (Intel Xeon).", "r²SCAN+rVV10 single point (60 atoms, 70 k-points): 67 s on 16 vCPUs (Intel Xeon).", "Together these used 29 vCPU-minutes."]}}